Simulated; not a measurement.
{"property": "adsorption energy", "adsorbate": "Ni(iPr-amd)2", "adsorbate_name": "bis(N,N'-diisopropylacetamidinato)nickel", "adsorbate_formula": "C16H34N4Ni", "surface": "bare NiSi(010), in the setting Pnma, whose b is the shortest axis", "series": ["Adsorption of compounds of Ni on bare NiSi(010), in the setting Pnma, whose b is the shortest axis, changing the ligands"], "definition": "The energy of the slab with one adsorbate, less those of the relaxed clean slab and the free adsorbate, so that a negative one means binding. It has no zero-point, thermal or spin–orbit term.", "method": "Plane-wave PAW DFT, with a dipole correction and Gaussian smearing of 0.2 eV, extrapolated to none. r²SCAN+rVV10 relaxed the slabs at a cutoff of 570 eV with a shifted 2×2 mesh. rev-vdW-DF2 and vdW-DF2 each relaxed the lowest structure and its references again, with no search of its own (so a looser form may be lower in it) and with the slab scaled to its own lattice, at 510 eV (570 for vdW-DF2). The free adsorbate is in a box, at Γ with 0.01 eV of smearing, relaxed from a conformer that the learned potential OrbMol chose. The DFT code's cutoffs are the middle of a smooth edge, and its single points have its search for lower electronic states. Its runs with the adsorbate are spin-polarised, with a free moment.", "slab": "The slab was cut from the bulk crystal, with 5 atomic layers. The lowest 2 are held at the bulk's places. Its pattern was then repeated in a wider cell. Its cell has 80 Ni and 80 Si, and one adsorbate on one side, which is 0.44 per nm².", "search": "The learned potential PET-MAD with D3 and another learned potential proposed poses from 240 starts and 48 further moves. DFT took a few steps in 10 trials, and went on to relax 2. The search was for the whole molecule, and didn't look for its reactions, whose products may lie much lower. Starts were put in contact, so a barrier may lie between the gas and a structure here.", "known_errors": "This sort of face wasn't checked against measurements. On others r²SCAN+rVV10 mostly bound small adsorbates too strongly, with mean errors of 23% for atoms, radicals and CO on bare metals, 31% for other molecules there and 41% on bare conducting compounds. Against the RPA on its own structures, on Cu, Ru, Mo and TiN, r²SCAN+rVV10 bound molecules more strongly by 0.42 eV on average (44%, in 38 cases), and atoms and radicals by 0.45 eV (12%, in 17). rev-vdW-DF2 did so by 21% and 13%. In 70 random cases, two searches that were at least as thorough as this one differed by over 0.05 eV in five (by up to 1.2 eV, or about 50%), and in a sixth only one of them found a minimum with the molecule whole. So a lower structure is missed in a few per cent or more. In 25 cases, 1.3 to 2 times the area moved the energy by 0.02 eV on average (1%), and 0.19 at most. On ten metallic faces two more held layers moved CO's and O's energies by 0.06 eV on average (2%), and by 0.13 at most.", "notes": ["This five-layer slab takes a (1×2) distortion of up to 0.5 Å, which is calculated and not a measured one, and an adsorbate can change it.", "The energies here count from a higher, metastable form."], "doubts": ["Some of these results are doubtful; see the notes after them."], "why_null": {"rev-vdW-DF2": "It didn't keep this form in that functional. It is split into C8H17N2Ni (bonded to the surface's Ni and Si) and C8H17N2 (bonded to the surface's Ni and Si). Within the adsorbate 3 Ni–N bonds opened.", "vdW-DF2": "It didn't keep this form in that functional. It is split into C8H17N2Ni (bonded to the surface's Ni and Si) and C8H17N2 (bonded to the surface's Si). Within the adsorbate 3 Ni–N bonds opened. Within the slab 3 Ni–Si bonds opened."}, "in_r²SCAN+rVV10": {"geometry": {"about": "A bond here is a distance within 0.4 Å of the sum of two covalent radii, or 0.3 Å with H.", "binding": "2 of its N are each bonded to 1 Si of the surface; its Ni is bonded to 1 Ni and 1 Si of the surface. Within the adsorbate 1 Ni–N bond opened.", "bonds_to_the_surface": {"adsorbate N (which had bonds to 2 C and 1 Ni) to surface Si": {"ang": [1.85, 1.88], "bond_index_ICOBI": [0.7, 0.66]}, "adsorbate Ni (which had bonds to 4 N) to surface Si": {"ang": [2.44], "bond_index_ICOBI": [0.45]}, "adsorbate Ni (which had bonds to 4 N) to surface Ni": {"ang": [2.79], "bond_index_ICOBI": [0.12]}}, "height_of_its_lowest_Ni_over_the_outermost_Ni_and_Si_ang": 1.7, "its_most_changed_bonds_free_and_adsorbed_ang": {"Ni–N": [[1.97, 2.642], [2.012, 2.285], [1.97, 2.168], [2.011, 2.159]], "C–N": [[1.318, 1.434], [1.318, 1.421], [1.442, 1.529], [1.442, 1.509]], "C–C": [[1.524, 1.509], [1.53, 1.519], [1.522, 1.53], [1.53, 1.522]]}, "largest_move_in_the_slab_but_for_H_ang": {"Si": 0.21}, "shortest_distance_to_its_periodic_images_ang": 6.08}, "parts_of_the_energy_eV": {"straining_the_slab": 0.28, "straining_the_adsorbate": 3.35, "between_its_periodic_images_without_the_slab": -0.01, "joining_the_two_in_those_shapes": -7.42}, "rVV10's_term_within_the_whole_eV": -1.55, "bader_charges_e": {"net_on_the_adsorbate's_atoms": -0.82, "at_its_closest_bonds_before_and_after": {"adsorbate N (which had bonds to 2 C and 1 Ni)": [-1.3, -1.43], "surface Si": [0.27, 0.87], "adsorbate Ni (which had bonds to 4 N)": [1.12, 0.64], "surface Ni": [-0.53, -0.45]}}, "dipole_of_the_free_adsorbate_debye": 0.68, "work_function_clean_and_covered_eV": [4.8, 3.44], "d_band_centre_of_the_clean_site_from_the_fermi_level_eV": {"Ni": -1.97}, "moments_muB": {"free_adsorbate": 2.0, "clean_slab": 0.0, "slab_with_the_adsorbate": 1.14, "of_which_on_the_adsorbate_by_hirshfeld": 1.19}, "other_relaxed_structures": [{"binding": "Its Ni is bonded to 1 Ni and 1 Si of the surface; 1 of its N is bonded to 1 Si of the surface; 1 of its N is bonded to 1 Ni of the surface. Within the adsorbate 2 Ni–N bonds opened.", "closest_bonds": ["adsorbate Ni (which had bonds to 4 N) to surface Si, 2.17 Å", "adsorbate Ni (which had bonds to 4 N) to surface Ni, 2.47 Å"], "moment_muB": 0.26, "energy_from_the_same_zero_eV": -3.49}], "structure": {"about": "In Å, from the slab's nearest atom, with z along the outward normal.", "cell_ang": [[15.057, 0.0, 0.0], [-1.294, 15.001, 0.0], [0.0, 0.0, 31.0]], "adsorbate": ["Ni -2.46 -1.60 1.53", "C -1.03 -4.55 5.10", "C -0.73 -4.61 3.61", "C 0.73 -4.26 3.36", "N -1.66 -3.73 2.88", "C -2.80 -4.21 2.59", "C -3.25 -5.63 2.84", "N -3.70 -3.34 1.89", "C -5.07 -3.29 2.50", "C -5.68 -1.93 2.26", "C -5.06 -3.54 4.01", "H -0.85 -3.54 5.48", "H -0.37 -5.23 5.65", "H -2.06 -4.81 5.33", "H -0.87 -5.64 3.26", "H 1.37 -5.06 3.75", "H 0.94 -4.17 2.29", "H 1.01 -3.33 3.84", "H -2.58 -6.30 2.28", "H -3.19 -5.90 3.89", "H -4.26 -5.80 2.47", "H -5.70 -4.06 2.02", "H -6.74 -1.92 2.54", "H -5.15 -1.17 2.82", "H -5.57 -1.63 1.20", "H -4.25 -2.97 4.48", "H -6.00 -3.19 4.44", "H -4.95 -4.58 4.28", "C -3.81 -0.06 4.95", "C -3.39 0.86 3.82", "C -4.56 1.58 3.17", "N -2.56 0.12 2.85", "C -1.48 0.66 2.43", "C -1.02 2.05 2.72", "N -0.64 -0.24 1.72", "C 0.46 -0.72 2.67", "C 1.65 0.23 2.79", "C -0.07 -1.02 4.06", "H -4.24 0.53 5.76", "H -4.56 -0.78 4.63", "H -2.96 -0.62 5.35", "H -2.74 1.63 4.27", "H -4.23 2.30 2.42", "H -5.24 0.89 2.67", "H -5.13 2.12 3.94", "H -0.17 2.30 2.08", "H -1.81 2.78 2.54", "H -0.70 2.15 3.76", "H 0.80 -1.65 2.19", "H 2.50 -0.31 3.21", "H 1.43 1.08 3.43", "H 1.98 0.63 1.82", "H -0.39 -0.11 4.58", "H -0.91 -1.72 4.03", "H 0.74 -1.45 4.65"], "nearest_atoms_of_the_slab": ["Si 0.00 0.00 0.00", "Si -3.38 -3.65 0.06", "Ni -6.98 -1.53 -0.14", "Ni 2.27 0.27 -0.15", "Si -3.56 -0.08 -0.03", "Ni 1.13 -2.12 -0.31", "Si 1.00 -4.42 -0.26", "Ni -2.33 -5.82 -0.28", "Ni -3.53 2.18 -0.15", "Si -7.13 -3.76 -0.23", "Si -0.19 3.79 -0.18", "Ni -1.14 -3.42 -0.11", "Ni -5.80 0.81 -0.26", "Si -5.29 -1.02 -1.58", "Ni -4.58 -7.19 -0.17", "Ni -3.04 -1.85 -1.43", "Si -2.45 -8.15 -0.21", "Ni -5.20 -3.30 -1.46", "Si -4.69 4.23 -0.18", "Ni -2.39 4.56 -0.26", "Si 4.42 -0.69 -0.20", "Ni 4.55 1.63 -0.25", "Ni -1.77 0.43 -1.51", "Si -0.76 -1.74 -1.57", "Ni 0.37 1.90 -1.44", "Si -8.12 0.52 -0.19", "Si 0.03 -6.98 -0.17", "Si 3.46 -3.23 -0.17"]}}, "orbital_levels_from_the_vacuum_eV": {"about": "An empty level within 1.2 eV of the vacuum is left out.", "r²SCAN+rVV10": {"free_adsorbate": {"highest_filled": -4.2, "lowest_empty": -2.34}}}, "notes_on_the_results": {"doubts": ["It counts as whole, but has 1 Ni–N bond stretched by over 18%, and so has gone part of the way to a reaction."]}, "runs_below": "They are those on the slab with its adsorbate, and any that ran out of memory. The references' had like inputs, and are left out with their warnings. The first steps were stopped after six on purpose, which the DFT code can call a failure.", "run_times": ["relaxations with a learned potential, and not DFT (215 atoms): 88 s on one shared H100.", "search for poses with the learned potential PET-MAD-S 1.6.0 and D3 (215 atoms): 5,428 s on 16 vCPUs (AMD EPYC).", "r²SCAN+rVV10 first steps from several poses in the DFT code, 3 runs (215 atoms): 1,548 to 2,711 s each on 32 vCPUs (AMD EPYC, Intel Xeon).", "r²SCAN+rVV10 relaxation, 2 runs (215 atoms): 1,216 to 1,797 s each on 32 vCPUs (AMD EPYC, Intel Xeon).", "r²SCAN+rVV10 single point, 2 runs (215 atoms): 603 to 934 s each on 32 vCPUs (AMD EPYC).", "rev-vdW-DF2 relaxation (215 atoms): 2,077 s on 32 vCPUs (AMD EPYC).", "rev-vdW-DF2 single point (215 atoms): 150 s on 16 vCPUs (AMD EPYC).", "vdW-DF2 relaxation (215 atoms): 3,460 s on 32 vCPUs (AMD EPYC).", "vdW-DF2 single point (215 atoms): 169 s on 16 vCPUs (AMD EPYC)."]}